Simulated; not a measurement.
{"series": "Guests making the same hops into vacancies of amorphous Cu₅₀Zr₅₀, in which only the guest changes", "guest": "Ru", "host": "amorphous Cu₅₀Zr₅₀", "what": "One Ru atom on a site of Cu or Zr, hopping into a vacancy of that site's element beside it. A real glass needn't diffuse by vacancies, which can close up, above all when it's warm.", "method": "Plane-wave PAW DFT in our DFT code, in neutral cells at the host's own lattice, with a Gaussian smearing of 0.1 eV and no vibrational terms. r²SCAN relaxed the atoms to about 0.025 eV/Å, and ran climbing-image elastic bands to 0.06, at the one k-point (¼, ¼, ¼) and without the program's default test that a top has only one unstable direction. Its energies are single points with a search for lower electronic states, on a shifted 2×2×2 mesh, with a smooth cutoff centred on 510 eV, and are extrapolated to no smearing. PBEsol and RPBE have the same structures, scaled to the host's volume in that functional, with no relaxation or search of their own, so a very low barrier can come out negative. They start from r²SCAN's state, or for a foreign guest from V to Ni afresh, with a moment on it.", "search": "The learned potential PET-MAD-S 1.6 tried 96 random vacancies, each with up to three of its nearest like atoms. 54 stayed open at both ends of a hop with a barrier, and each took its easiest such hop. r²SCAN ran 12 of them for the host's own atom, and these are among those that it confirmed. So they aren't a fair sample of all its sites, and probably favour that atom over a guest. A guest starts from that atom's band. The potential also relaxed three bowed paths for it, and r²SCAN ran the lowest that went another way, if that was about as low. Other neighbours' hops, and the vacancy's way back round the guest, weren't tried.", "definitions": "The substitution energy is that of exchanging a host atom for the guest, with both elements as reservoirs. It and the binding count from any lower state to which the host relaxed once its atom was put back (host_settled_by_eV). A vacancy's formation energy is against its own element too. The binding is positive where the guest makes the vacancy cheaper to form. The barrier is the path's top over its start. The activation over the host's own atom is the guest's barrier, less that atom's on the same hop and less the binding. An element's reference is its crystal, relaxed in each functional: hexagonal close-packed Ru; face-centred cubic Cu; hexagonal close-packed Zr. A rate is (kT/h) exp(−barrier/kT), with that prefactor assumed, for a guest that is already at the start. It ignores the hop back, and so is no rate of diffusion. Neighbours lie within 0.45 Å of the sum of the two covalent radii. Charges and volumes are Bader's, and are null where the program warned of unstable basins at or beside the guest, and for Be, whose charges proved erratic. Moments are Hirshfeld's, and in a host that is otherwise no magnet a small one on the cell alone may be an artefact. atoms_near lists those within 3.6 Å of the guest, by their x, y and z from it in Å. band is at the one k-point, and gives each image's distance of the guest from its start in Å, and its energy in eV. Of the other bands, an unfinished one was usually stopped as too high, so its top is no saddle, and one to no well ends under 0.05 eV below its top. band's_warnings are the program's own codes. estimated_change_at_a_relaxed_volume_eV comes from the pressures and the bulk modulus, and isn't included in any value.", "lab_check": "This missed its check. In 14 cases in glasses of metals alone, changes between guests in the main method's mean activation over the host's own atom were set against those in measured activation energies of diffusion (Hahn et al., 1987; Dörner and Mehrer, 1991; Sharma et al., 1994; Faupel et al., 2003). They were off by a mean of 0.28 eV, or 99% of their measured size, and 3 of the 6 over 0.3 eV had the right sign. No barrier, binding, substitution energy or vacancy's energy was checked by itself.", "known_errors": "Sites differ, and one guest's barriers in one host scatter by a median 60% of their mean. A missed path leaves a barrier too high. Twice as many bowed paths from another seed moved 48 barriers by a mean of 0.000 eV (0.0% of their mean size). Going from the one k-point to the mesh moved 1309 barriers of voids and vacancies by a mean of 0.05 eV (5% of their mean size), and a 3×3×3 mesh then moved 16 voids' barriers by a mean of 0.02 eV (1% of their mean size). VASP's r²SCAN, on the same structures, differed from 23 barriers by a mean of 0.005 eV (0.5% of their mean size). The test of a top's order left 13 voids' barriers unchanged, 12 of them in metallic glasses. Three more, in trial cells of nitrides, gave no comparison, as the repeat found a lower start. No larger cell was tried.", "the_host": {"cells": "3 periodic cells with no surface, chosen from four or five for a low energy and no strong Bragg peak, though so small a cell can be partly ordered or demixed. Learned potentials quenched them from the melt (NEP89, under 1 GPa, at about 1 and 6 K/ps). The learned PET-MAD-S 1.6 annealed each briefly and kept whichever of 530 or more local disturbances, swaps of unlike atoms among them, lowered it, and r²SCAN relaxed it to about zero stress. Such a glass can still settle further, and a deposited film can be more porous, less pure or crystalline.", "atoms_in_a_cell": {"Cu": 50, "Zr": 50}, "in_r²SCAN_without_spin": {"density_g_cm3": 7.39, "one_cell's_rough_bulk_modulus_GPa": 120, "states_at_the_Fermi_level_per_eV_and_atom": 0.82}}, "over_the_hops": {"on_Cu_sites": {"substitution_energy_eV": {"count": 3, "mean": {"r²SCAN": -0.65, "PBEsol": -0.48, "RPBE": -0.6}, "r²SCAN's_range": [-0.9, -0.49], "r²SCAN's_standard_error": 0.13, "methods'_agreement_beyond_0.05_eV": {"on_each_member's_sign": {"agree": 3, "disagree": 0}, "on_each_pair's_order": {"agree": 3, "disagree": 0}}}, "binding_to_the_vacancy_eV": {"count": 1, "mean": {"r²SCAN": 0.15, "PBEsol": 0.19, "RPBE": 0.13}, "methods'_agreement_beyond_0.05_eV": {"on_each_member's_sign": {"agree": 1, "disagree": 0}}}, "barrier_eV": {"count": 2, "mean": {"r²SCAN": 1.21, "PBEsol": 1.16, "RPBE": 1.13}, "r²SCAN's_range": [0.56, 1.85], "r²SCAN's_standard_error": 0.64, "methods'_agreement_beyond_0.05_eV": {"on_each_member's_sign": {"agree": 2, "disagree": 0}, "on_each_pair's_order": {"agree": 1, "disagree": 0}}}, "activation_over_the_host's_own_atom_eV": {"count": 1, "mean": {"r²SCAN": -0.16, "PBEsol": -0.15, "RPBE": -0.04}, "methods'_agreement_beyond_0.05_eV": {"on_each_member's_sign": {"agree": 0, "disagree": 0, "too_close_to_tell": 1}}}}, "on_Zr_sites": {"substitution_energy_eV": {"count": 1, "mean": {"r²SCAN": 0.07, "PBEsol": 0.19, "RPBE": 0.11}, "methods'_agreement_beyond_0.05_eV": {"on_each_member's_sign": {"agree": 1, "disagree": 0}}}, "binding_to_the_vacancy_eV": null, "barrier_eV": null, "activation_over_the_host's_own_atom_eV": null}}, "hops": [{"hop": 1, "cell": 1, "between_sites_of": "Cu", "doubts": ["Some of these results are doubtful; see the notes after them."], "barrier_eV": {"r²SCAN": 0.56, "PBEsol": 0.63, "RPBE": 0.6}, "end_over_start_eV": {"r²SCAN": 0.55, "PBEsol": 0.63, "RPBE": 0.6}, "substitution_energy_eV": {"r²SCAN": -0.49, "PBEsol": -0.31, "RPBE": -0.45}, "binding_to_the_vacancy_eV": {"r²SCAN": 0.15, "PBEsol": 0.19, "RPBE": 0.13}, "activation_over_the_host's_own_atom_eV": {"r²SCAN": -0.16, "PBEsol": -0.15, "RPBE": -0.04}, "barrier_of_the_host's_own_atom_eV": {"r²SCAN": 0.57, "PBEsol": 0.59, "RPBE": 0.5}, "vacancy's_formation_energy_with_no_guest_eV": {"r²SCAN": 0.63, "PBEsol": 0.57, "RPBE": 0.49}, "log10_of_the_hop's_rate_per_s": {"100 °C": {"r²SCAN": 5.3, "PBEsol": 4.4, "RPBE": 4.8, "spread": 0.9}, "400 °C": {"r²SCAN": 8.9, "PBEsol": 8.4, "RPBE": 8.7, "spread": 0.5}}, "in_r²SCAN": {"with_no_vacancy": {"distance_from_the_site_Å": 0.2, "neighbours": {"Cu": {"count": 4, "shortest_Å": 2.54, "mean_Å": 2.72}, "Zr": {"count": 6, "shortest_Å": 2.64, "mean_Å": 2.71}}, "charge_e": null, "moment_μB": 0.0}, "at_the_start": {"neighbours": {"Cu": {"count": 5, "shortest_Å": 2.65, "mean_Å": 2.93}, "Zr": {"count": 6, "shortest_Å": 2.64, "mean_Å": 2.7}}, "charge_e": -1.65, "volume_Å³": 22.3, "moment_μB": 0.0}, "at_the_top": {"neighbours": {"Cu": {"count": 5, "shortest_Å": 2.59, "mean_Å": 2.94}, "Zr": {"count": 7, "shortest_Å": 2.51, "mean_Å": 2.98}}, "charge_e": -1.39, "volume_Å³": 23.0, "moment_μB": 0.0, "atoms_near": "Zr 2.22 -0.87 0.78; Cu -0.87 -2.17 -1.12; Cu 0.04 1.62 -2.13; Zr -2.05 1.64 -0.60; Zr 1.38 2.40 0.10; Zr -2.15 -1.26 1.25; Cu -1.91 1.35 2.09; Cu 1.50 -2.42 -1.32; Cu 0.21 -0.86 -3.02; Zr 0.18 -0.35 3.13; Zr 2.46 0.33 -2.24; Cu -3.11 -0.81 -1.16; Zr 0.44 -3.13 1.71"}, "moving_most_across_the_top": "the guest", "at_the_end": {"neighbours": {"Cu": {"count": 4, "shortest_Å": 2.55, "mean_Å": 2.8}, "Zr": {"count": 7, "shortest_Å": 2.53, "mean_Å": 2.99}}, "charge_e": -1.37, "volume_Å³": 22.8, "moment_μB": 0.0}, "jump_Å": 1.51, "neighbours_left_behind": 4, "other_atoms_that_moved_over_1_Å": [], "band": [[0.0, 0.0], [0.1, 0.03], [0.2, 0.12], [0.5, 0.32], [0.9, 0.55], [1.3, 0.62], [1.5, 0.61]], "moved_with_spin": false, "rise_in_the_cell's_pressure_from_start_to_top_GPa": 0.17, "estimated_change_at_a_relaxed_volume_eV": {"barrier": 0.01}}, "notes_on_the_results": {"doubts": ["The end lies under 0.05 eV below the top, on the band or in the single points, so the guest may fall straight back."]}}, {"hop": 2, "cell": 1, "between_sites_of": "Zr", "no_barrier": "Beside this guest, a host atom (Cu) moved into the vacancy, so the guest doesn't make this hop.", "no_binding": "The vacancy didn't stay open beside this guest.", "substitution_energy_eV": {"r²SCAN": 0.07, "PBEsol": 0.19, "RPBE": 0.11}, "barrier_of_the_host's_own_atom_eV": {"r²SCAN": 0.26, "PBEsol": 0.25, "RPBE": 0.29}, "vacancy's_formation_energy_with_no_guest_eV": {"r²SCAN": 2.32, "PBEsol": 2.31, "RPBE": 2.01}, "in_r²SCAN": {"with_no_vacancy": {"distance_from_the_site_Å": 0.4, "neighbours": {"Cu": {"count": 6, "shortest_Å": 2.74, "mean_Å": 2.83}, "Zr": {"count": 7, "shortest_Å": 2.65, "mean_Å": 3.08}}, "charge_e": -1.17, "volume_Å³": 21.8, "moment_μB": 0.0}, "at_the_start": {"neighbours": {"Cu": {"count": 5, "shortest_Å": 2.67, "mean_Å": 2.75}, "Zr": {"count": 7, "shortest_Å": 2.68, "mean_Å": 2.98}}, "charge_e": null, "moment_μB": 0.0, "cell's_moment_μB": 0.8}}}, {"hop": 3, "cell": 2, "between_sites_of": "Cu", "no_binding": "Beside the vacancy the guest led to an arrangement that is lower for the host's own atom too, and that gain would count as binding.", "barrier_eV": {"r²SCAN": 1.85, "PBEsol": 1.7, "RPBE": 1.66}, "substitution_energy_eV": {"r²SCAN": -0.9, "PBEsol": -0.72, "RPBE": -0.84}, "barrier_of_the_host's_own_atom_eV": {"PBEsol": 1.83}, "vacancy's_formation_energy_with_no_guest_eV": {"PBEsol": 1.41, "RPBE": 1.33}, "log10_of_the_hop's_rate_per_s": {"100 °C": {"r²SCAN": -12.1, "PBEsol": -10.0, "RPBE": -9.5, "spread": 2.6}, "400 °C": {"r²SCAN": -0.7, "PBEsol": 0.4, "RPBE": 0.7, "spread": 1.4}}, "in_r²SCAN": {"with_no_vacancy": {"distance_from_the_site_Å": 0.2, "neighbours": {"Cu": {"count": 2, "shortest_Å": 2.82, "mean_Å": 2.96}, "Zr": {"count": 9, "shortest_Å": 2.61, "mean_Å": 2.87}}, "charge_e": -2.22, "volume_Å³": 25.5, "moment_μB": 0.0, "cell's_moment_μB": 0.9}, "at_the_start": {"neighbours": {"Cu": {"count": 1, "shortest_Å": 2.77, "mean_Å": 2.77}, "Zr": {"count": 9, "shortest_Å": 2.59, "mean_Å": 2.84}}, "charge_e": -2.38, "volume_Å³": 26.2, "moment_μB": 0.0, "cell's_moment_μB": 0.5}, "at_the_top": {"neighbours": {"Cu": {"count": 1, "shortest_Å": 2.89, "mean_Å": 2.89}, "Zr": {"count": 7, "shortest_Å": 2.54, "mean_Å": 2.91}}, "charge_e": null, "moment_μB": 0.0, "atoms_near": "Zr 0.73 -2.36 0.57; Zr 1.43 -0.34 -2.09; Zr -1.75 1.81 0.44; Zr -0.90 -0.66 2.44; Cu 1.78 0.00 2.28; Zr -1.79 0.04 -2.53; Zr 1.21 3.04 -1.12; Zr 3.43 -0.75 0.15"}, "moving_most_across_the_top": "the guest", "jump_Å": 3.18, "neighbours_left_behind": 6, "other_atoms_that_moved_over_1_Å": [], "band": [[0.0, 0.0], [0.1, 0.11], [0.3, 0.57], [0.9, 1.47], [1.7], [2.6, 1.23], [3.1, 0.5], [3.2, 0.08], [3.2, 0.0], [3.2, 0.12], [3.2, 0.17]], "band's_warnings": ["neb_end_point"], "other_bands'_tops_eV": ["2.03"], "moved_with_spin": false, "rise_in_the_cell's_pressure_from_start_to_top_GPa": -0.05, "estimated_change_at_a_relaxed_volume_eV": {"barrier": 0.0}}}, {"hop": 4, "cell": 3, "between_sites_of": "Cu", "no_barrier": "The guest hardly rests at its start, as its path rises by under 0.05 eV, on the band or in the single points.", "no_binding": "The pair falls from its start with hardly any barrier, so that is no resting place.", "substitution_energy_eV": {"r²SCAN": -0.56, "PBEsol": -0.4, "RPBE": -0.52}, "barrier_of_the_host's_own_atom_eV": {"r²SCAN": 0.12, "PBEsol": 0.07, "RPBE": 0.08}, "in_r²SCAN": {"with_no_vacancy": {"distance_from_the_site_Å": 0.1, "neighbours": {"Cu": {"count": 3, "shortest_Å": 2.51, "mean_Å": 2.61}, "Zr": {"count": 7, "shortest_Å": 2.51, "mean_Å": 2.81}}, "charge_e": null, "moment_μB": 0.0, "cell's_moment_μB": 0.1}, "at_the_start": {"neighbours": {"Cu": {"count": 2, "shortest_Å": 2.81, "mean_Å": 2.86}, "Zr": {"count": 7, "shortest_Å": 2.64, "mean_Å": 2.82}}, "charge_e": null, "moment_μB": 0.0, "cell's_moment_μB": 0.8}}}], "run_times": ["r²SCAN relaxations and elastic bands in our DFT code, for a hop into a vacancy, 2 runs (99 atoms): 26 to 31 s each on one H100.", "searches for lower electronic states, and single points in r²SCAN, PBEsol and RPBE, in our DFT code, 14 runs (99 to 100 atoms): 48 to 304 s each on one H200.", "a search for paths on the learned potential PET-MAD-S 1.6, 4 runs (99 atoms): 665 to 1,080 s each on 4 vCPUs (AMD EPYC).", "r²SCAN relaxations and elastic bands in our DFT code, for a hop into a vacancy, 6 runs (99 atoms): 30 to 90 s each on one H200.", "r²SCAN relaxations in our DFT code, of a guest on the host's site, 4 runs (100 atoms): 241 to 320 s each on 8 vCPUs (AMD EPYC, Intel Xeon).", "r²SCAN relaxation of an element's crystal in our DFT code, 3 runs (1 to 2 atoms): 9 to 12 s each on 8 vCPUs (AMD EPYC).", "PBEsol relaxation of an element's crystal in our DFT code, 3 runs (1 to 2 atoms): 7 to 9 s each on 8 vCPUs (AMD EPYC).", "RPBE relaxation of an element's crystal in our DFT code, 3 runs (1 to 2 atoms): 8 to 9 s each on 8 vCPUs (AMD EPYC).", "searches for lower electronic states, and single points in r²SCAN, PBEsol and RPBE, in our DFT code (100 atoms): 48 s on one H100."]}